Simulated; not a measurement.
{"formula": "C4H12Cl9NW3", "space_group": "P-3m1", "property": "effective masses", "method": {"name": "r²SCAN+rVV10 without spin–orbit coupling or phonons, as the bare bands' conductivity masses, averaged over each edge's carriers at 300 K", "program": "The DFT code and BoltzTraP2 26.3.1"}, "notes": ["A carrier's mass is the harmonic mean over directions.", "The distance to the next band is the least at one k-point, among the states within 0.1 eV of the edge.", "Spin–orbit coupling on its heavy atoms can change the masses markedly.", "The moments are held in their order, which a real crystal may have lost at 300 K. Another order, even of nearly the same energy, can halve or double a heavy mass.", "Values are capped at 50 mₑ. A heavier mass is only rough, and the interpolation's noise can make it far too light.", "The remaining notes are on the crystal's structure and ground state.", "Without a U, the gap in r²SCAN+rVV10 of a compound with moments on an open d shell can be several times too narrow.", "The magnetic orders were compared without spin–orbit coupling, which is strong on W, and can change which is lowest.", "r²SCAN+rVV10 can choose the wrong magnetic order, or give one to a crystal that really has none."], "caution": "Some of these results are doubtful; see the notes after them.", "structure": {"cell": {"a": 10.676, "c": 8.427}, "sites": [["N", "2d", "1/3", "2/3", 0.286], ["H", "6i", 0.2776, 0.7224, 0.0672], ["H", "6i", 0.4087, 0.5913, 0.4743], ["H", "12j", 0.1267, 0.4798, 0.3013], ["W", "6i", 0.0916, 0.9084, 0.863], ["C", "2d", "1/3", "2/3", 0.1085], ["C", "6i", 0.4096, 0.5904, 0.3452], ["Cl", "6g", 0.3194, 0, 0], ["Cl", "6i", 0.1041, 0.8959, 0.321], ["Cl", "6i", 0.1992, 0.8008, 0.6958]], "relaxed_in": "r²SCAN+rVV10", "starting_structure": "a calculated one from the Materials Project"}, "values": {"electron_mass_mₑ": 4.6, "electron_masses_by_direction_mₑ": {"in the ab plane": 12, "along c": 2.1}, "electron_density_of_states_mass_mₑ": 5.3, "effective_density_of_conduction_states_at_300_K_per_cm3": 3.1e+20, "conduction_bottom_at": "K", "distance_to_the_next_conduction_band_of_its_spin_eV": 0.26, "hole_mass_mₑ": "over 50", "hole_masses_by_direction_mₑ": {"in the ab plane": "over 50", "along c": "over 50"}, "hole_density_of_states_mass_mₑ": 21, "effective_density_of_valence_states_at_300_K_per_cm3": 2.5e+21, "valence_top_at": "M", "distance_to_the_next_valence_band_of_its_spin_eV": 0.0}, "ground_state": {"method": "r²SCAN+rVV10", "program": "dft", "energy_above_hull_meV_per_atom": 74, "magnetic_order": "antiferromagnetic"}, "notes_on_the_results": {"notes": ["The conduction band comes within 0.02 eV of its bottom at M too.", "Holes, whose edge lies at M: 65 mₑ in the ab plane and 3500 along c, with a harmonic mean of 96. Their density-of-states mass, with all bands and valleys, is 21.4 mₑ. At the edge's own wavevector, the next band of its spin lies 0.04 eV lower. Among the states within 0.1 eV of the edge, that vertical distance falls to zero.", "The gap of these bands, 0.70 eV, is well under HSE06's, 1.53, so their edges may be other states than the real ones, or have other shapes."], "on_the_method": {"known_error": "We have no test on magnets or on crystals of molecules or on bands as narrow as its electrons' and holes', whose masses depend strongly on the functional, and whose real carriers often hop as small polarons."}}, "run_times": {"this_property": ["r²SCAN+rVV10 single point with band energies, 4 runs (58 atoms, 60 k-points, spin-polarised): from 83 s (bands at 14 k-points) to 19 min (bands at 320 k-points) on 16 vCPUs, summing to 39 min.", "BoltzTraP2, band interpolation and Boltzmann transport (58 atoms, 12 bands, 72 irreducible k-points): 3 s on 4 vCPUs (AMD EPYC).", "Together these used 11 vCPU-hours."]}}